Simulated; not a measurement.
{"formula": "La3Au8In3", "space_group": "Immm", "property": "orbital make-up of the electronic states", "method": {"name": "r²SCAN, with Löwdin's projections of the states", "program": "our DFT code", "known_error": "In our tests on 61 crystals, our DFT code and VASP agreed within 0.05 eV on a centre and 1 point on a share nine times in ten, but another choice of orbitals often changes a share by 10 to 60% of itself, and typically moves a centre by 0.1 eV, or by 0.3 for an early metal's d and 0.7 for a metal's p."}, "notes": ["Our DFT code projects the states on free atoms' orbitals, made orthogonal by Löwdin's method, and our own script averages over energy, so counts and shares are approximate.", "A shell's centre is the mean energy of the middle 80% of its filled states, over all its element's atoms, and its marks are the means around their 10% and 90% points. Its count includes its share of the bonds, so a formally empty shell has one too.", "Energies are from the Fermi level, and states are counted down to −12 eV, or −17 for La 5d, In 5s and In 5p. A shell may have gaps between its marks, so its centre is a mean and needn't be a level. Weight in a distant band can pull a mark far out, and the centre too.", "Densities of states are of both spins, and are converged to about 5%, except beside narrow peaks and in dips. Those at the Fermi level are averaged over about 0.1 eV, so beside a steep edge they take in its tail.", "The rest of the states lies in shells that aren't named, such as most elements' outer s, or in no orbital, as between the atoms. Most metals' empty p shells aren't projected on, so their neighbours' counts and shares take in part of that weight.", "The d shell of La is wide enough to take in part of the neighbours' states, so its weight in the filled states and at the Fermi level can be too high.", "The f shell of La is empty in the free atom, so its count is mixed in from other states, and its weight in the filled states and at the Fermi level depends much on the projection.", "These states are calculated without spin–orbit coupling, which would split Au 5d and In 5p."], "structure": {"cell": {"a": 4.617, "b": 9.983, "c": 13.918}, "sites": [["La", "2a", 0, 0, 0], ["La", "4i", 0, 0, 0.2926], ["Au", "8l", 0, 0.2908, 0.1367], ["Au", "8l", 0, 0.364, 0.3378], ["In", "2d", 0.5, 0, 0.5], ["In", "4h", 0, 0.2068, 0.5]], "relaxed_in": "r²SCAN", "starting_structure": "a calculated one from the Alexandria database"}, "values": {"filled_shells": {"La 5d": {"electrons_per_atom": 2.1, "centre_eV": -2.77, "lower_mark_eV": -6.3, "upper_mark_eV": -0.3}, "La 4f": {"electrons_per_atom": 0.2, "centre_eV": -2.1, "lower_mark_eV": -5.5, "upper_mark_eV": -0.2}, "Au 5d": {"electrons_per_atom": 9.6, "centre_eV": -4.71, "lower_mark_eV": -5.9, "upper_mark_eV": -3.2}, "In 5s": {"electrons_per_atom": 1.2, "centre_eV": -5.87, "lower_mark_eV": -8.8, "upper_mark_eV": -1.3}, "In 5p": {"electrons_per_atom": 2.3, "centre_eV": -3.4, "lower_mark_eV": -7.1, "upper_mark_eV": -0.4}}, "states_at_the_fermi_level_per_eV_per_atom": 0.51, "mean_states_per_eV_per_atom_in_ranges_from_the_fermi_level": {"−1.5 to 0 eV": 0.4, "−0.3 to 0 eV": 0.48, "0 to 0.3 eV": 0.5, "0 to 1.5 eV": 0.98}, "shares_at_the_fermi_level_percent": {"La 5d": 37, "In 5p": 24, "Au 5d": 8, "La 4f": 5, "In 5s": 2, "the rest": 23}, "states_at_the_fermi_level_per_eV_per_atom_of_its_element": {"La 5d": 0.87, "La 4f": 0.12, "Au 5d": 0.074, "In 5s": 0.056, "In 5p": 0.56}}, "ground_state": {"method": "r²SCAN", "program": "our DFT code", "energy_above_hull_meV_per_atom": 54, "magnetic_order": "none"}, "notes_on_the_results": {"notes": ["Within 1.5 eV of the Fermi level the density of states, per eV and atom and averaged over about 0.1 eV, is highest (3.38) at +1.45 eV. Within 1.5 eV of the Fermi level it is lowest (0.27) at the lower end of that range."]}, "run_times": {"this_property": ["Our DFT code, r²SCAN single point with density of states (14 atoms, 9×9×9 k-mesh, 16×16×16 k-mesh for the density of states): 3.3 min on 16 vCPUs (Intel Xeon)."]}}